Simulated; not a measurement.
{"formula": "Ba3AlS4Br", "space_group": "Pnma", "property": "refractive index and optical absorption", "method": {"name": "r²SCAN+rVV10 by independent particles, moved to HSE06's gap, without excitons, local fields, phonons or spin–orbit coupling", "program": "dft", "known_error": "In our tests on 54 crystals with direct gaps over 1.2 eV, it missed the refractive index measured below the gap by 3% on average, while Abbe numbers were about a quarter too high, and absorption near the edge was often only half the measured."}, "notes": ["The remaining notes are on the crystal's structure and ground state.", "The gap in r²SCAN+rVV10 is typically 20 to 30% too narrow, by our tests."], "structure": {"cell": {"a": 12.35, "b": 9.621, "c": 8.473}, "sites": [["Ba", "4c", 0.0261, 0.25, 0.0864], ["Ba", "8d", 0.164, 0.0213, 0.5897], ["Al", "4c", 0.3945, 0.25, 0.8102], ["S", "4c", 0.2167, 0.25, 0.8621], ["S", "4c", 0.4915, 0.25, 0.0338], ["S", "8d", 0.0714, 0.5514, 0.1881], ["Br", "4c", 0.2673, 0.25, 0.33]], "relaxed_in": "r²SCAN+rVV10", "starting_structure": "a measured one from the Crystallography Open Database"}, "values": {"refractive_index_at_long_wavelengths": 2.12, "electronic_permittivity": 4.48, "refractive_index_at_589_nm": 2.19, "refractive_index_at_589_nm_by_polarisation": {"along a": 2.18, "along b": 2.21, "along c": 2.17}, "birefringence_at_long_wavelengths": 0.037, "birefringence_at_589_nm": 0.04, "abbe_number": 22, "onset_of_direct_absorption_at_1_per_μm_eV": 4.58, "onset_above_band_gap_eV": 0.46, "onset_of_direct_absorption_at_10_per_μm_eV": 4.86, "direct_absorption_at_589_nm_per_μm": 0, "efficiency_of_an_ideal_solar_cell_0.5_μm_thick_by_direct_absorption_percent": 0.0}, "ground_state": {"method": "r²SCAN+rVV10", "program": "dft", "energy_above_hull_meV_per_atom": 0, "magnetic_order": "none"}, "notes_on_the_results": {"notes": ["Every transition is moved up by 0.60 eV, which makes the least direct gap 4.22 eV, as in HSE06. The band gap in HSE06 is 4.12 eV, and without phonons nothing is absorbed between the two.", "The transition across r²SCAN+rVV10's least direct gap, at Γ, is forbidden or nearly so: its Kane energy 2|p|²/m is under 0.01 eV. The first transition at that point whose mean Kane energy is 1 eV or more lies 0.47 eV higher.", "Direct absorption that is under 1 per μm, but can still matter in a thick piece, begins at the least direct gap of 4.22 eV.", "The polarisations' onsets lie close together: their spread, from where one reaches 1 per μm to where all do, is 0.03 eV.", "Up to 11 eV, the mean ε₂, smoothed by 0.1 eV, has a peak of 7.7 at 7.1 eV.", "The onsets share the error of HSE06's gap. In our tests on crystals other than halides to which it gave 4 to 6 eV, HSE06 missed 14 measured band gaps by 0.4 eV on average, nearly always too narrow, and 28 edges of absorption by as much, either way."]}, "run_times": {"this_property": ["HSE06 single point with band energies (36 atoms, 4 k-points, bands at 5 k-points): 28 s on 32 vCPUs (AMD EPYC).", "r²SCAN+rVV10 single point with independent-particle optics (36 atoms, 24 k-points, 366 bands, k·p interpolation between the k-points): 78 s on 16 vCPUs (AMD EPYC).", "r²SCAN+rVV10 single point with independent-particle optics (36 atoms, 24 k-points, 1 k-point for the optics, 147 empty bands): 48 s on 16 vCPUs (AMD EPYC).", "Together these used 49 vCPU-minutes."]}}